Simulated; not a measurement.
{"formula": "MnTaTe4", "space_group": "C2/m", "property": "magnetocrystalline anisotropy and orbital moments", "method": {"name": "r²SCAN with spin–orbit coupling, in the projected form, by second variation, summed by tetrahedra", "program": "dft", "known_error": "On 20 ferromagnetic metals in our tests, given their measured structures and orders, it had the measured easy direction for 16 and the anisotropy constant within a factor of two for 10, but another order can reverse its sign. r²SCAN has no unique form for spins that can tilt. On 60 random magnets with small cells, in the DFT code but with smearing, older PAW data and coarser k-meshes, the spin–orbit part in its multicollinear form, which we trust less, differed from the projected form's by a median of 21%, and had the other sign for 6. In the projected form, second variation came within 10% of self-consistent runs for 56 of the 58 of those that had both."}, "notes": ["The anisotropy field is 2K/M, the magnetic hardness is √(K/μ₀M²), and the bound on the energy product is for a coercivity as large as that field.", "With so heavy an element, second variation can be a third off a self-consistent result.", "The anisotropy is for 0 K, and includes the dipolar energy. We haven't tested the orbital moments against measurements.", "An element's sites are numbered as they come in the structure.", "The remaining notes are on the crystal's structure and ground state.", "r²SCAN+rVV10 can give a metal moments that are too large, or that the real one lacks, and can choose the wrong order."], "values": {"anisotropy_constant_MJ_per_m3": 1.16, "anisotropy_energy_meV_per_magnetic_atom": 1.2, "easy_axis": "[401]", "hard_axis": "[0.17 0 1]", "direction_is_clear_of_the_k_point_error": true, "anisotropy_field_T": 10, "magnetic_hardness_parameter": 4.3, "bound_on_the_energy_product_kJ_per_m3": 16, "spin_magnetisation_T": 0.28, "orbital_moments_μB": {"spins along [401]": {"Mn": 0.053, "Ta": -0.047, "Te1": 0.007, "Te2": 0.03}, "spins along b": {"Mn": 0.05, "Ta": -0.041, "Te1": 0.021, "Te2": 0.019}}}, "structure": {"cell": {"a": 14.588, "b": 3.801, "c": 6.765, "beta": 117.16}, "sites": [["Mn", "2a", 0, 0, 0], ["Ta", "2d", 0, 0.5, 0.5], ["Te", "4i", 0.1292, 0, 0.7969], ["Te", "4i", 0.3735, 0, 0.7071]], "relaxed_in": "r²SCAN+rVV10", "starting_structure": "a calculated one from the Alexandria database"}, "ground_state": {"method": "r²SCAN+rVV10", "program": "dft", "energy_above_hull_meV_per_atom": 40, "magnetic_order": "ferromagnetic"}, "notes_on_the_results": {"notes": ["Spin–orbit coupling is added to the collinear state by second variation. In r²SCAN the spin moments within atomic spheres are Mn 3.92, Ta 0.36, Te1 −0.08, Te2 −0.11 μB. The magnetic atoms are taken to be those of Mn.", "The easiest direction is [401]. Spins along b cost 1.21 meV per magnetic atom more, and along [0.17 0 1], the hardest, 3.17. The barrier between the first two is K = 1.16 MJ/m³, to within about 0.07 from the k-points and how they are summed.", "In meV per magnetic atom, the energy along b less that along [401] is made of +1.15 from spin–orbit coupling in second variation with smearing, +0.11 from removing the smearing and −0.04 from the dipolar fields between the atoms (without a sample's shape). Half the change in each element's spin–orbit energy is Mn −0.19, Ta +0.46, Te +0.91. That splits what two elements cause together equally between them, and would add up to the first part if second order were exact.", "Orbital moments are means over a site's atoms, projected on orthogonalised (Löwdin) atomic orbitals, in second variation, and positive where parallel to the atom's spin.", "The dipolar part is summed over the spin density of the run without spin–orbit coupling. It leaves out each atom's field on itself, taking an atom to be all the points that lie nearest to it.", "In its projected form, r²SCAN sees the spin density only along the direction that is being tested, so a tilt of the spins away from that direction has no exchange field.", "The finest k-mesh has 7,290 points. The directions' energies are summed on it by tetrahedra, which have no smearing but converge more slowly with the k-mesh. The density, the spin and orbital moments and the elements' shares have a Gaussian smearing of 0.1 eV. The PAW data and the cutoff, of 528 eV, are the defaults of the DFT code."]}, "run_times": {"this_property": ["r²SCAN single point (6 atoms, 270 k-points, spin-polarised): 35 s on 4 vCPUs (Intel Xeon).", "NumPy and SciPy, dipolar sum over the spin density: 4 s on 4 vCPUs (Intel Xeon).", "r²SCAN single point with force-theorem magnetic anisotropy, continued from the converged state, 2 runs (6 atoms, 270 k-points, spin-polarised): 4.6 min (2,160-point k-mesh for the non-self-consistent bands) and 12 min (7,290-point k-mesh for the non-self-consistent bands) on 4 vCPUs (Intel Xeon).", "Together these used 68 vCPU-minutes."]}}